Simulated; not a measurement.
{"formula": "Cs2KAgO2", "space_group": "Pnnm", "property": "band gap", "method": {"name": "HSE06, without phonons or spin–orbit coupling, but for the values that name the coupling", "program": "dft", "known_error": "In our tests on 80 compounds of Cu or Ag, HSE06 missed the measured gap by 0.35 eV on average, and was usually too narrow."}, "notes": ["Coordinates of k are in the reciprocal axes of the conventional cell."], "structure": {"cell": {"a": 6.346, "b": 11.361, "c": 4.189}, "sites": [["Cs", "4g", 0.3604, 0.2523, 0], ["K", "2a", 0, 0, 0], ["Ag", "2c", 0, 0.5, 0], ["O", "4g", 0.264, 0.6006, 0]], "relaxed_in": "r²SCAN+rVV10", "starting_structure": "a calculated one, made by putting other elements into a structure from the Materials Project or the Crystallography Open Database and relaxing it with the learned potential PET-OMat"}, "values": {"band_gap_eV": 3.11, "gap_type": "indirect", "valence_top_at": "zone-boundary point k = (0, 0.5, 0.5)", "conduction_bottom_at": "Γ", "least_direct_gap_eV": 3.34, "least_direct_gap_at": "Γ", "band_gap_with_spin_orbit_eV": 3.1}, "ground_state": {"method": "r²SCAN+rVV10", "program": "dft", "energy_above_hull_meV_per_atom": 48, "band_gap_eV": 2.2, "magnetic_order": "none"}, "notes_on_the_results": {"notes": ["The gap with spin–orbit coupling is HSE06's, less the 0.01 eV that the coupling takes from the gap in r²SCAN on this structure."]}, "run_times": {"this_property": ["HSE06 single point with band energies (12 atoms, 30 k-points, bands at 9 k-points): 37 s on 16 vCPUs (Intel Xeon).", "r²SCAN single point, 2 runs (12 atoms): 11 s (30 k-points) and 22 s (120 k-points) on 4 vCPUs (Intel Xeon).", "r²SCAN single point with band energies (12 atoms, 30 k-points, bands at 73 k-points): 12 s on 16 vCPUs (Intel Xeon).", "r²SCAN single point with band energies, 2 runs (12 atoms, 30 k-points): 15 s (bands at 15 k-points) and 20 s (bands at 34 k-points) on 4 vCPUs (Intel Xeon).", "r²SCAN+SOC single point with band energies (12 atoms, 30 k-points, with a search for the band edges over many further k-points): 12 s on 16 vCPUs (Intel Xeon).", "Together these used 21 vCPU-minutes.", "Of these, the runs added for a study of the band edges with spin–orbit coupling (methods run: r²SCAN, r²SCAN+SOC) used 11 vCPU-minutes.", "A calculation may also rest on runs that weren't added for it."]}}